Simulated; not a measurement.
{"formula": "NbCr", "space_group": "Pm-3m", "property": "plasma frequency and Fermi velocity", "method": {"name": "r²SCAN", "program": "The DFT code and BoltzTraP2 26.3.1", "known_error": "In our tests on 28 metals, its plasma frequencies missed the measured ones by 13% in the median and were mostly too high, most of all in the magnets Fe and FeSn, at 1.7 and 2.6 times the measured."}, "notes": ["BoltzTraP2 interpolated the bands from 231 irreducible k-points. The sums over the Fermi surface are at 300 K, without spin–orbit coupling. The plasma frequency is Drude's, unscreened. All electrons are taken to have one mean free path λ, which isn't calculated. Correlations that make electrons heavier are left out.", "These are the figures of the magnetic order that is given, and can change much with that order.", "The remaining notes are on the crystal's structure and ground state.", "r²SCAN puts the magnetic metals Cr, Fe and Co too low in energy beside many of their compounds, so one that has been made can seem unstable, most of all where that element is among its competing phases.", "r²SCAN can give a metal moments that are too large, or that the real one lacks, and can choose the wrong order."], "values": {"plasma_frequency_eV": 7.02, "rms_fermi_velocity_1e5_m_per_s": 5.44, "resistivity_times_mean_free_path_1e-16_ohm_m2": 5.94, "spin_polarisation_of_current_percent": -38}, "structure": {"cell": {"a": 3.106}, "sites": [["Nb", "1a", 0, 0, 0], ["Cr", "1b", 0.5, 0.5, 0.5]], "relaxed_in": "r²SCAN", "starting_structure": "a calculated one from the Alexandria database"}, "ground_state": {"method": "r²SCAN", "program": "dft", "energy_above_hull_meV_per_atom": 169, "magnetic_order": "ferromagnetic"}, "notes_on_the_results": {"notes": ["The mean plasma frequency is 3.92 eV for the majority spin and 5.82 eV for the minority spin, which add in squares. In these sums the two spins have 0.15 and 0.81 states per eV and atom, with root-mean-square velocities of 7.77 and 4.90 × 10⁵ m/s. With one relaxation time, the current's spin polarisation is 38%, in favour of the minority spin."]}, "run_times": {"this_property": ["r²SCAN single point with band energies, 3 runs (2 atoms, 8,192 k-points, spin-polarised): from 11 s (bands at 110 k-points) to 15 s (bands at 320 k-points) on 4 vCPUs (AMD EPYC), summing to 39 s.", "BoltzTraP2, band interpolation and Boltzmann transport, 2 runs (2 atoms, 6 bands): 10 s (110 irreducible k-points) and 11 s (231 irreducible k-points) on 4 vCPUs (AMD EPYC).", "Together these used 4.0 vCPU-minutes."]}}